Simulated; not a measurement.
{"formula": "Ag4SbS5", "space_group": "I4/m", "property": "plasma frequency and Fermi velocity", "method": {"name": "r²SCAN", "program": "The DFT code and BoltzTraP2 26.3.1", "known_error": "In our tests on 28 metals, its plasma frequencies missed the measured ones by 13% in the median and were mostly too high, most of all in the magnets Fe and FeSn, at 1.7 and 2.6 times the measured."}, "notes": ["BoltzTraP2 interpolated the bands from 395 irreducible k-points. The sums over the Fermi surface are at 300 K, without spin–orbit coupling. The plasma frequency is Drude's, unscreened. All electrons are taken to have one mean free path λ, which isn't calculated. Correlations that make electrons heavier are left out."], "structure": {"cell": {"a": 8.567, "c": 5.261}, "sites": [["Ag", "8h", 0.2047, 0.3961, 0], ["Sb", "2a", 0, 0, 0], ["S", "2b", 0, 0, 0.5], ["S", "8h", 0.0798, 0.7083, 0]], "relaxed_in": "r²SCAN", "starting_structure": "a calculated one from the Alexandria database"}, "values": {"plasma_frequency_eV": 3.39, "rms_fermi_velocity_1e5_m_per_s": 4.25, "resistivity_times_mean_free_path_1e-16_ohm_m2": 19.7, "lowest_plasma_frequency_eV": 2.35, "highest_plasma_frequency_eV": 4.84, "resistivity_times_mean_free_path_along_best_axis_1e-16_ohm_m2": 10.6, "resistivity_times_mean_free_path_along_worst_axis_1e-16_ohm_m2": 34.7}, "ground_state": {"method": "r²SCAN", "program": "dft", "energy_above_hull_meV_per_atom": 58, "magnetic_order": "none"}, "notes_on_the_results": {"notes": ["The plasma frequency is 2.35 eV in the ab plane and 4.84 along c, with a root mean square of 3.39. On their own k-mesh, these sums have 0.47 states per eV and atom at the Fermi level.", "The resistivity times λ is 34.7 × 10⁻¹⁶ Ω m² in the ab plane and 10.6 along c, with a harmonic mean of 19.7."]}, "run_times": {"this_property": ["r²SCAN single point with band energies (10 atoms, 256 k-points, bands at 60 k-points): 23 s on 4 vCPUs (Intel Xeon).", "r²SCAN single point with band energies, 4 runs (10 atoms, 256 k-points): from 11 s (bands at 168 k-points) to 20 s (bands at 320 k-points) on 16 vCPUs (Intel Xeon), summing to 60 s.", "BoltzTraP2, band interpolation and Boltzmann transport, 3 runs (10 atoms, 5 bands): from 3 s (60 irreducible k-points) to 4 s (395 irreducible k-points) on 4 vCPUs (Intel Xeon), summing to 10 s.", "Together these used 18 vCPU-minutes."]}}